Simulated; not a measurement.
{"formula": "NaWO2(PO4)", "space_group": "P2_1/c", "property": "band gap", "method": {"name": "HSE06, without phonons or spin–orbit coupling, but for the values that name the coupling", "program": "dft"}, "notes": ["The change that spin–orbit coupling makes to the gap is from HSE06 made self-consistent with it.", "Coordinates of k are in the reciprocal axes of the conventional cell."], "structure": {"cell": {"a": 6.352, "b": 11.953, "c": 13.501, "beta": 116.64}, "sites": [["Na", "4e", 0.0759, 0.2075, 0.1197], ["Na", "4e", 0.3858, 0.6808, 0.8512], ["W", "4e", 0.142, 0.1027, 0.8869], ["W", "4e", 0.384, 0.605, 0.1314], ["P", "4e", 0.1849, 0.1133, 0.4359], ["P", "4e", 0.3656, 0.5415, 0.6227], ["O", "4e", 0.0208, 0.1672, 0.757], ["O", "4e", 0.0746, 0.5772, 0.1267], ["O", "4e", 0.0974, 0.5381, 0.3577], ["O", "4e", 0.147, 0.6174, 0.5904], ["O", "4e", 0.2078, 0.2369, 0.4687], ["O", "4e", 0.2768, 0.6784, 0.0073], ["O", "4e", 0.295, 0.0699, 0.0619], ["O", "4e", 0.294, 0.0891, 0.3565], ["O", "4e", 0.3172, 0.0487, 0.543], ["O", "4e", 0.4698, 0.1073, 0.9132], ["O", "4e", 0.4709, 0.7074, 0.2332], ["O", "4e", 0.4866, 0.5245, 0.7476]], "relaxed_in": "r²SCAN", "starting_structure": "a calculated one from the Materials Project"}, "values": {"band_gap_eV": 5.12, "gap_type": "indirect", "valence_top_at": "Γ", "conduction_bottom_at": "zone-boundary point k = (0.5, 0, 0)", "least_direct_gap_eV": 5.16, "least_direct_gap_at": "zone-boundary point k = (0.5, 0, 0)", "band_gap_with_spin_orbit_eV": 5.08, "least_direct_gap_with_spin_orbit_eV": 5.11}, "ground_state": {"method": "r²SCAN", "program": "dft", "energy_above_hull_meV_per_atom": 0, "band_gap_eV": 3.91, "band_gap_with_spin_orbit_eV": 3.86, "magnetic_order": "none"}, "notes_on_the_results": {"on_the_method": {"known_error": "In our tests on 35 oxides of early transition metals to which it gave over 4 eV, HSE06's gap was always wider than the measured one, mostly an edge of absorption, by 1.0 eV on average."}}, "run_times": {"this_property": ["HSE06 single point with band energies, 2 runs (72 atoms): 15 s (4 k-points, bands at 1 k-point) and 31 s (6 k-points, bands at 8 k-points) on 32 vCPUs (AMD EPYC).", "HSE06+SOC single point with band energies (72 atoms, 4 k-points, bands at 1 k-point): 1.9 min on 32 vCPUs (AMD EPYC).", "Together these used 86 vCPU-minutes."]}}